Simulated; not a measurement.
{"formula": "CrAu4", "space_group": "I4/m", "property": "Bader charges", "method": {"name": "r²SCAN, with Bader's analysis of the density", "program": "our DFT code", "known_error": "In our tests on over 100 crystals, our DFT code's and VASP's mean charges of an element differed by 0.01 e in the median, and by about 0.3 e at most, in perchlorates, where our DFT code's match a calculation with all the electrons."}, "notes": ["A Bader charge is not an oxidation state: in a salt it's usually smaller, and in an alloy it also counts how the atoms share the space.", "Our own script averages the atoms' charges, and gives any maximum of the density on a bond between two like atoms of a non-metal or metalloid to those atoms.", "Electrons between the atoms, as in an electride, count as an atom's unless the density has a maximum there.", "The values leave out spin–orbit coupling.", "The remaining notes are on the crystal's structure and ground state.", "r²SCAN can give a metal moments that are too large, or that the real one lacks, and can choose the wrong order."], "structure": {"cell": {"a": 6.432, "c": 4.124}, "sites": [["Cr", "2a", 0, 0, 0], ["Au", "8h", 0.203, 0.397, 0]], "relaxed_in": "r²SCAN", "starting_structure": "a calculated one from the Materials Project"}, "values": {"mean_charges_e": {"Cr": 1.04, "Au": -0.26}, "mean_basin_volumes_Å3": {"Cr": 11.2, "Au": 18.5}}, "ground_state": {"method": "r²SCAN", "program": "our DFT code", "energy_above_hull_meV_per_atom": 0, "magnetic_order": "antiferromagnetic"}, "run_times": {"this_property": ["Our DFT code, r²SCAN single point with Bader charges (10 atoms, 504 k-points, spin-polarised): 9 s on 16 vCPUs (AMD EPYC)."]}}